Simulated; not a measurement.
{"formula": "Sm2OS2", "space_group": "P2_1/c", "property": "relaxed structure and formation energy", "method": {"name": "r²SCAN", "program": "our DFT code", "known_error": "On compounds of trivalent lanthanides with 4f in the core in our tests, it missed measured volumes by 1.5% and five formation enthalpies by 0.1 eV per atom on average. Its competing phases and elements may have used any of our builds. Put on one zero, their energies agreed within 0.13 meV per atom in nine of ten, but about one magnetic run in fifty ended in another state."}, "notes": ["A learned potential took the relaxation's first steps, and DFT finished it. No distortion of lower symmetry was looked for, except any that an order of spins or orbitals brings, so the crystal may be unstable against one.", "The hull is built from a list of measured and predicted phases of these elements, in the same method. Most of those were relaxed by a learned potential and then loosely by DFT, which in a few left the potential's cell as it was.", "A label such as Sm1 counts that element's sites, in the structure's order.", "Sm is calculated as trivalent, with its 4f electrons held in the core, so their moment and levels are left out. Its PAW file is pslibrary's, regenerated with an added f projector that was set by agreement with VASP.", "The gap in r²SCAN is usually too narrow, unless a real 4f level lies inside it."], "caution": "Some of these results are doubtful; see the notes after them.", "structure": {"cell": {"a": 8.442, "b": 7.071, "c": 6.998, "beta": 99.01}, "sites": [["Sm", "4e", 0.079, 0.1389, 0.3173], ["Sm", "4e", 0.362, 0.5549, 0.249], ["O", "4e", 0.117, 0.0875, 0.6493], ["S", "4e", 0.1777, 0.6401, 0.5681], ["S", "4e", 0.4224, 0.2237, 0.4706]], "relaxed_in": "r²SCAN", "before_relaxation": {"source": "a calculated one from the Materials Project", "space_group": "P2_1/c", "cell": {"a": 8.445, "b": 7.074, "c": 7, "beta": 98.99}, "sites": [["Sm", "4e", 0.079, 0.1384, 0.3169], ["Sm", "4e", 0.3622, 0.5548, 0.2489], ["O", "4e", 0.1171, 0.0874, 0.6492], ["S", "4e", 0.1779, 0.6405, 0.5678], ["S", "4e", 0.4222, 0.2236, 0.4709]]}}, "values": {"formation_energy_eV_per_atom": -2.917, "energy_above_hull_meV_per_atom": 4, "band_gap_eV": 2.77, "gap_is_direct": false, "least_direct_gap_eV": 2.9, "density_g_per_cm3": 6.13, "volume_Å3_per_atom": 20.63, "magnetic_order_without_4f_moments": "none", "dimensions_of_bonding": 3, "is_polar": false, "nearest_neighbours_Å": {"Sm–O": 2.31, "Sm–S": 2.81}, "neighbours": {"Sm1": "3 O (1 at 2.31, 1 at 2.32 and 1 at 2.34 Å) and 4 S at 2.84 to 3.18 Å", "Sm2": "1 O at 2.31 Å and 6 S at 2.81 to 2.98 Å", "O": "4 Sm (2 at 2.31, 1 at 2.32 and 1 at 2.34 Å)", "S1": "5 Sm at 2.84 to 3.18 Å", "S2": "5 Sm at 2.81 to 2.99 Å"}, "shortest_distances_of_other_pairs_Å": {"Sm–Sm": 3.64}, "lowest_mixture_of_other_formulas": [{"formula": "Sm2S3", "space_group": "Pnma", "share_of_atoms": 0.5, "formation_energy_eV_per_atom": -2.397, "structure_is_from": "the Materials Project"}, {"formula": "Sm2O2S", "space_group": "P-3m1", "share_of_atoms": 0.5, "formation_energy_eV_per_atom": -3.445, "structure_is_from": "the Materials Project"}], "energy_above_that_mixture_meV_per_atom": 4}, "notes_on_the_results": {"notes": ["Through its 3 O and 4 S, Sm1 shares a face with 1 Sm, edges with 8 Sm, and corners with 6 Sm. Through its 1 O and 6 S, Sm2 shares a face with 1 Sm, edges with 8 Sm, and corners with 8 Sm.", "The formation energy is relative to rhombohedral Sm (with weak antiferromagnetic 5d moments in r²SCAN; another order or stacking of that metal may lie slightly lower), O₂ molecules and orthorhombic S₈.", "Learned potentials relaxed some other structures of this formula and put them higher, and DFT didn't calculate them, so one may still be lower. The nearest is in space group Pnma, and is estimated to lie about 15 meV per atom higher.", "The relaxed crystal is itself among the listed phases, one from the Materials Project, and the Materials Project or the COD lists a sample in its space group.", "Formation energies here have false steps from one lanthanide to the next. In our tests against measurement, and relative to La₂O₃, the sesquioxides in plain r²SCAN are bound too weakly by 0.4 eV for each Pr, 0.25 for Nd and 0.1 for Sm, and too strongly for Tb to Tm. The steps are smaller in alloys. The energy above the hull mostly cancels these steps. These calculations overstate the lanthanides' contraction. In our r²SCAN tests against measured cells, insulators' volumes were typically 2% too large with Pr or Nd and 1 to 2% too small with Dy to Tm, against 0.5% too large with Y, La or Lu. Sm's empty 4f level may really lie below the conduction band, and narrow the gap.", "No moments survive from a start with parallel spins.", "The band gap is indirect, from Γ to a point near k = (0.46, 0.37, −0.02). The least direct gap lies at a point near k = (0.48, 0.31, −0.01). Here k is in the reciprocal axes of the conventional cell."]}, "run_times": {"relaxation_and_ground_state": ["The learned potential PET-OMat, first guess at the structure, which DFT may not use (20 atoms): 10 s on 4 vCPUs (AMD EPYC).", "Our DFT code, r²SCAN single point (20 atoms, 24 k-points, spin-polarised): 21 s on 4 vCPUs (AMD EPYC).", "Our DFT code, r²SCAN single point (20 atoms, 112 k-points): 11 s on 16 vCPUs (AMD EPYC).", "Our DFT code, r²SCAN relaxation (20 atoms, 24 k-points, 6 steps): 12 s on 16 vCPUs (AMD EPYC).", "Our DFT code, r²SCAN single point with band energies, 3 runs (20 atoms, 24 k-points): from 6 s (bands at 30 k-points) to 12 s (bands at 74 k-points) on 16 vCPUs (AMD EPYC), summing to 29 s.", "Together these used 16 vCPU-minutes."]}}